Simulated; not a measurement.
{"formula": "Na2Ba6Si4O15", "space_group": "P2_1/c", "property": "electric field gradients and quadrupole couplings", "method": {"name": "r²SCAN", "program": "dft", "known_error": "In our tests on 74 crystals, 83 quadrupole couplings of various elements lay typically 10% from the measured ones, and within 25% four times in five, though small ones can be far off."}, "notes": ["The gradients are for atoms at rest. Vzz is the tensor's principal value of largest size. A coupling is the size of eQVzz/h, for the isotope's tabulated quadrupole moment Q (Stone, IAEA, INDC(NDS)-0833, 2021). A site's number counts its element's sites in the structure's order.", "The remaining notes are on the crystal's structure and ground state.", "The gap in r²SCAN is typically 20 to 30% too narrow, by our tests."], "caution": "Some of these results are doubtful; see the notes after them.", "values": {"sites": {"Na": {"Vzz_1e21_V_per_m2": 1.25, "asymmetry": 0.54, "Vzz_axis": "at 85° to its shortest bond (to O)", "isotope": "23Na", "quadrupole_coupling_size_MHz": 3.16, "highest_NQR_line_MHz": 1.65}, "Ba1": {"Vzz_1e21_V_per_m2": -19.2, "asymmetry": 0.06, "isotope": "137Ba", "quadrupole_coupling_size_MHz": 109, "highest_NQR_line_MHz": 54.8}, "Ba2": {"Vzz_1e21_V_per_m2": -7.35, "asymmetry": 0.97, "isotope": "137Ba", "quadrupole_coupling_size_MHz": 41.9, "highest_NQR_line_MHz": 24.0}, "Ba3": {"Vzz_1e21_V_per_m2": -9.15, "asymmetry": 0.26, "isotope": "137Ba", "quadrupole_coupling_size_MHz": 52.2, "highest_NQR_line_MHz": 26.4}, "Si1": {"Vzz_1e21_V_per_m2": 4.45, "asymmetry": 0.3}, "Si2": {"Vzz_1e21_V_per_m2": -1.82, "asymmetry": 0.14}, "O1": {"Vzz_1e21_V_per_m2": 8.03, "asymmetry": 0.03, "isotope": "17O", "quadrupole_coupling_size_MHz": 4.97, "highest_NQR_line_MHz": 1.49}, "O2": {"Vzz_1e21_V_per_m2": 2.73, "asymmetry": 0.32, "isotope": "17O", "quadrupole_coupling_size_MHz": 1.69, "highest_NQR_line_MHz": 0.496}, "O3": {"Vzz_1e21_V_per_m2": 3.22, "asymmetry": 0.15, "isotope": "17O", "quadrupole_coupling_size_MHz": 1.99, "highest_NQR_line_MHz": 0.595}, "O4": {"Vzz_1e21_V_per_m2": 3.13, "asymmetry": 0.19, "isotope": "17O", "quadrupole_coupling_size_MHz": 1.94, "highest_NQR_line_MHz": 0.577}, "O5": {"Vzz_1e21_V_per_m2": 3.37, "asymmetry": 0.23, "isotope": "17O", "quadrupole_coupling_size_MHz": 2.08, "highest_NQR_line_MHz": 0.619}, "O6": {"Vzz_1e21_V_per_m2": 3.54, "asymmetry": 0.26, "isotope": "17O", "quadrupole_coupling_size_MHz": 2.19, "highest_NQR_line_MHz": 0.648}, "O7": {"Vzz_1e21_V_per_m2": 3.17, "asymmetry": 0.31, "isotope": "17O", "quadrupole_coupling_size_MHz": 1.96, "highest_NQR_line_MHz": 0.578}, "O8": {"Vzz_1e21_V_per_m2": 3.14, "asymmetry": 0.21, "isotope": "17O", "quadrupole_coupling_size_MHz": 1.94, "highest_NQR_line_MHz": 0.577}}}, "structure": {"cell": {"a": 9.537, "b": 7.864, "c": 11.515, "beta": 107.63}, "sites": [["Na", "4e", 0.3216, 0.2484, 0.3308], ["Ba", "4e", 0.0027, 0.505, 0.7748], ["Ba", "4e", 0.3326, 0.5213, 0.5836], ["Ba", "4e", 0.341, 0.0051, 0.5857], ["Si", "4e", 0.0363, 0.2098, 0.0096], ["Si", "4e", 0.3786, 0.7441, 0.3446], ["O", "2a", 0, 0, 0], ["O", "4e", 0.1182, 0.6914, 0.0264], ["O", "4e", 0.133, 0.2458, 0.9187], ["O", "4e", 0.1369, 0.2427, 0.1483], ["O", "4e", 0.2825, 0.5695, 0.3245], ["O", "4e", 0.2898, 0.5756, 0.8177], ["O", "4e", 0.487, 0.747, 0.487], ["O", "4e", 0.4869, 0.7369, 0.2564]], "relaxed_in": "r²SCAN", "starting_structure": "a calculated one from the Materials Project"}, "ground_state": {"method": "r²SCAN", "program": "dft", "energy_above_hull_meV_per_atom": 0, "magnetic_order": "none"}, "notes_on_the_results": {"notes": ["Where the asymmetry is near 1, Vzz's sign and axis say little."]}, "run_times": {"this_property": ["r²SCAN single point with electric field gradients (54 atoms, 48 k-points): 28 s on 16 vCPUs (AMD EPYC)."]}}